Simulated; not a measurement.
{"formula": "RbFeO2", "space_group": "Pbca", "property": "magnetocrystalline anisotropy and orbital moments", "method": {"name": "r²SCAN with spin–orbit coupling, in the projected form, by second variation, without the spins' canting", "program": "dft", "known_error": "On insulators with first-row d³ or high-spin d⁵ ions in our tests, it missed the measured anisotropy by up to 0.35 meV per magnetic atom. On eight of those in the DFT code, second variation missed by up to 0.13 meV, which was half of that crystal's measured value, and gave the wrong sign for one with a tiny anisotropy. r²SCAN has no unique form for spins that can tilt. On 60 random magnets with small cells, in the DFT code but with older PAW data and coarser k-meshes, the spin–orbit part in its multicollinear form, which we trust less, differed from the projected form's by a median of 21%, and had the other sign for 6."}, "notes": ["The anisotropy is for 0 K, and includes the dipolar energy. We haven't tested the orbital moments against measurements.", "The remaining notes are on the crystal's structure and ground state.", "In our tests on oxides, the gap in r²SCAN with a U missed measured ones by 0.5 eV on average, and was about as often too wide as too narrow.", "r²SCAN+U can choose the wrong magnetic order, or give one to a crystal that really has none."], "caution": "Some of these results are doubtful; see the notes after them.", "structure": {"cell": {"a": 5.713, "b": 11.489, "c": 16.424}, "sites": [["Rb", "8c", 0.1942, 0.2384, 0.1857], ["Rb", "8c", 0.247, 0.0131, 0.5628], ["Fe", "8c", 0.2113, 0.2387, 0.4366], ["Fe", "8c", 0.2448, 0.0062, 0.8116], ["O", "8c", 0.0536, 0.52, 0.2212], ["O", "8c", 0.0854, 0.7123, 0.0191], ["O", "8c", 0.1742, 0.5971, 0.3962], ["O", "8c", 0.1953, 0.1577, 0.8493]], "relaxed_in": "r²SCAN+U (U = 2.5 eV on Fe)", "starting_structure": "a measured one from the Crystallography Open Database"}, "values": {"anisotropy_constant_MJ_per_m3": 0.0054, "anisotropy_energy_meV_per_magnetic_atom": 0.0023, "easy_axis": "c", "hard_axis": "a", "direction_is_clear_of_the_known_error": false, "orbital_moments_μB": {"spins along c": {"Fe1": 0.016, "Fe2": 0.016}, "spins along b": {"Fe1": 0.016, "Fe2": 0.016}}}, "measured": ["The measured direction of the moments is along the 16.3 Å axis, at 10 K, by neutron diffraction, on a powder (Sheptyakov et al., Journal of Physics: Condensed Matter, 2010).", "A measured direction is that of the real order, which may not be the calculated one, and can change with temperature."], "ground_state": {"method": "r²SCAN+U", "program": "dft", "energy_above_hull_meV_per_atom": 0, "magnetic_order": "antiferromagnetic"}, "notes_on_the_results": {"notes": ["In the calculated order, spins are opposed in all of the Fe1–Fe2 pairs at 3.49 Å and in all of the Fe2–Fe2 pairs at 3.50 Å. An element's sites are numbered as they come in the structure. The real crystal's pattern can be another.", "Spin–orbit coupling is added to the collinear state by second variation. In r²SCAN the spin moments within atomic spheres are Fe1 ±3.51, Fe2 ±3.52 μB. This calculation leaves out the U, so its moments and gap differ from the ground state's. Without spin–orbit coupling, and on a rough k-mesh, the gap is about 2.8 eV.", "The easiest direction comes out as c. Spins along b cost 0.0023 meV per magnetic atom more, and along a, the hardest, 0.0041. The barrier between the first two is K = 0.0054 MJ/m³. K is less than semilocal functionals usually miss by in an insulator, so which direction is easier isn't settled.", "In meV per magnetic atom, the energy along b less that along c is made of +0.0026 from spin–orbit coupling in second variation and −0.0003 from the dipolar fields between the atoms (without a sample's shape). Half the change in each element's spin–orbit energy is Rb +0.0021, Fe +0.0025, O −0.0019. That splits what two elements cause together equally between them, and would add up to the first part if second order were exact.", "Orbital moments are means over a site's atoms, projected on orthogonalised (Löwdin) atomic orbitals, in second variation, and positive where parallel to the atom's spin.", "The dipolar part is summed over the spin density of the run without spin–orbit coupling. It leaves out each atom's field on itself, taking an atom to be all the points that lie nearest to it. With touching spheres as the atoms, it would be −0.0023 meV per magnetic atom, in place of −0.0003.", "In its projected form, r²SCAN sees the spin density only along the direction that is being tested, so a tilt of the spins away from that direction has no exchange field. Symmetry lets the spins cant when they lie along some of these directions. The projected form leaves out the energy of that canting, which can exceed the whole anisotropy, and reverse its sign. Second variation in the multicollinear form, which includes canting but can also give an ion a false anisotropy, above all one of spin ½, would make the whole energy along b less that along c +0.0084 meV per magnetic atom, in place of +0.0023.", "The finest k-mesh has 64 points, with a smearing of 0.05 eV. The directions are compared by their free energies at that smearing. The PAW data and the cutoff, of 594 eV, are the defaults of the DFT code."]}, "run_times": {"this_property": ["r²SCAN single point (64 atoms, 8 k-points, spin-polarised): 78 s on 16 vCPUs (Intel Xeon).", "NumPy and SciPy, dipolar sum over the spin density: 69 s on 16 vCPUs (Intel Xeon).", "r²SCAN single point with force-theorem magnetic anisotropy, continued from the converged state, 3 runs (64 atoms, 8 k-points, spin-polarised): from 2.3 min to 7.8 min (64-point k-mesh for the non-self-consistent bands) on 16 vCPUs (Intel Xeon), summing to 17 min.", "Together these used 5.1 vCPU-hours."]}}